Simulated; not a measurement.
{"formula": "Ba2Ag8S7", "space_group": "Pmn2_1", "property": "relaxed structure and formation energy", "method": {"name": "r²SCAN", "program": "dft", "known_error": "On compounds other than oxides and halides in our tests, it missed measured formation enthalpies by 0.06 eV per atom and volumes by 1.6% on average. Its competing phases and elements may have used any of our builds. Put on one zero, their energies agreed within 0.13 meV per atom in nine of ten, but about one magnetic run in fifty ended in another state."}, "notes": ["The hull is built from a list of measured and predicted phases of these elements, in the same method. Most of those were relaxed by a learned potential and then loosely by DFT, which in a few left the potential's cell as it was.", "In our tests the cohesive energies of 22 transition metals missed by 0.4 eV per atom on average, and a compound carries its elements' errors in proportion.", "A label such as Ag1 counts that element's sites, in the structure's order.", "The formation energy is relative to fcc Ag, bcc Ba and orthorhombic S₈.", "Our list of phases has no other structure of this formula, so none was compared.", "The relaxed crystal is itself among the listed phases, one from the Materials Project.", "r²SCAN puts Cu's and Ag's filled d levels too high, so such a compound's gap is typically 0.6 to 1.1 eV too narrow, and can close."], "values": {"formation_energy_eV_per_atom": -0.689, "energy_above_hull_meV_per_atom": 0, "cohesive_energy_eV_per_atom": 3.5, "band_gap_eV": 1.42, "gap_is_direct": false, "least_direct_gap_eV": 1.47, "density_g_per_cm3": 5.94, "volume_Å3_per_atom": 22.41, "magnetic_order": "none", "dimensions_of_bonding": 3, "is_polar": true, "nearest_neighbours_Å": {"S–S": 2.15, "Ag–S": 2.44, "Ba–S": 3.17}, "neighbours": {"Ag1": "4 S (2 at 2.44, 1 at 3.20 and 1 at 3.30 Å, the nearest two 179° apart) and 4 Ag (2 at 2.95 and 2 at 2.99 Å) [1 more S at 3.45 Å]", "Ag2": "3 S (1 at 2.44, 1 at 2.50 and 1 at 2.85 Å, the nearest two 127° apart) and 2 Ag at 2.87 Å [AgS₃, flat, with angles of 78, 127 and 154°]", "Ag3": "3 S (1 at 2.53, 1 at 2.60 and 1 at 2.61 Å) and 7 Ag at 2.95 to 3.38 Å", "Ag4": "4 S (3 at 2.56 to 2.63 and 1 at 3.20 Å) and 4 Ag at 2.87 to 3.13 Å", "Ag5": "4 S (2 at 2.44 to 2.47 and 2 at 3.08 to 3.15 Å, the nearest two 161° apart) and 5 Ag at 3.03 to 3.29 Å", "Ba": "8 S at 3.17 to 3.35 Å", "S1": "1 S at 2.15 Å, 4 Ba (2 at 3.20 and 2 at 3.23 Å) and 2 Ag at 3.20 and 3.30 Å", "S2": "1 S at 2.15 Å, 3 Ag (1 at 2.85 and 2 at 3.20 Å) and 4 Ba (2 at 3.34 and 2 at 3.35 Å)", "S3": "6 Ag at 2.44 to 2.63 Å", "S4": "6 Ag (4 at 2.44 to 2.60 and 2 at 3.08 to 3.15 Å) and 1 Ba at 3.26 Å", "S5": "3 Ag (1 at 2.44, 1 at 2.56 and 1 at 2.61 Å) and 3 Ba (1 at 3.17, 1 at 3.18 and 1 at 3.19 Å)"}, "shortest_distances_of_other_pairs_Å": {"Ag–Ba": 3.58}, "lowest_mixture_of_other_formulas": [{"formula": "BaAg8S5", "space_group": "P2_1/m", "share_of_atoms": 0.686, "formation_energy_eV_per_atom": -0.473, "structure_is_from": "the Materials Project"}, {"formula": "BaAg2S2", "space_group": "R-3", "share_of_atoms": 0.196, "formation_energy_eV_per_atom": -1.079, "structure_is_from": "our own calculations"}, {"formula": "BaS3", "space_group": "P-42_1m", "share_of_atoms": 0.118, "formation_energy_eV_per_atom": -1.282, "structure_is_from": "the Materials Project"}], "energy_above_that_mixture_meV_per_atom": -1}, "structure": {"cell": {"a": 15.864, "b": 10.864, "c": 4.422}, "sites": [["Ag", "2a", 0, 0.08, 0], ["Ag", "2a", 0, 0.7053, 0.0966], ["Ag", "4b", 0.1065, 0.9837, 0.4936], ["Ag", "4b", 0.1454, 0.7017, 0.4845], ["Ag", "4b", 0.212, 0.8708, 0.9923], ["Ba", "4b", 0.1363, 0.3807, 0.9887], ["S", "2a", 0, 0.2996, 0.4828], ["S", "2a", 0, 0.4973, 0.4909], ["S", "2a", 0, 0.8066, 0.6046], ["S", "4b", 0.1539, 0.0814, 0.0031], ["S", "4b", 0.2209, 0.6464, 0.9913]], "relaxed_in": "r²SCAN", "before_relaxation": {"source": "a calculated one from the Materials Project", "space_group": "Pmn2_1", "cell": {"a": 15.882, "b": 10.883, "c": 4.448}, "sites": [["Ag", "2a", 0, 0.0792, 0], ["Ag", "2a", 0, 0.7168, 0.0957], ["Ag", "4b", 0.1072, 0.9857, 0.4932], ["Ag", "4b", 0.1447, 0.6998, 0.4831], ["Ag", "4b", 0.2088, 0.8697, 0.9916], ["Ba", "4b", 0.1361, 0.3804, 0.9873], ["S", "2a", 0, 0.2994, 0.4829], ["S", "2a", 0, 0.4962, 0.4889], ["S", "2a", 0, 0.8079, 0.6013], ["S", "4b", 0.1534, 0.0801, 0.0018], ["S", "4b", 0.2201, 0.6472, 0.9895]]}}, "notes_on_the_results": {"notes": ["DFT reaches this structure both by itself and after a learned potential has taken the relaxation's first steps. No distortion of lower symmetry was looked for, except any that an order of spins or orbitals brings, so the crystal may be unstable against one.", "Through its 3 to 4 S, each Ag shares faces with 0 to 2 Ba, edges with 0 to 3 Ag and 0 to 3 Ba, and corners with 7 to 13 Ag (Ag–S–Ag 73 to 152°) and 2 to 4 Ba. Through its 8 S, Ba shares faces with 1 Ag and 3 Ba, edges with 5 Ag and 4 Ba, and corners with 12 Ag.", "The BaAg₂S₂ in the mixture lies 27 meV per atom below a measured form, which is in space group P-3m1 (COD 1509711).", "No moments survive from a start with parallel spins.", "The band gap is indirect, from Γ to a point near k = (0.05, 0.5, 0.42). The least direct gap lies at Γ. Here k is in the reciprocal axes of the conventional cell."]}, "run_times": {"relaxation_and_ground_state": ["The learned potential PET-MAD, first guess at the structure, which DFT may not use (34 atoms): 17 s on 4 vCPUs (AMD EPYC).", "r²SCAN single point, 3 runs (34 atoms): from 18 s (16 k-points, spin-polarised) to 51 s (60 k-points) on 16 vCPUs, summing to 91 s.", "r²SCAN relaxation, 2 runs (34 atoms): 22 s (16 k-points, 7 steps) and 25 s (8 k-points, 8 steps) on 16 vCPUs (AMD EPYC).", "r²SCAN single point with band energies, 3 runs (34 atoms, 16 k-points): from 22 s (bands at 14 k-points) to 27 s (bands at 36 k-points) on 16 vCPUs, summing to 75 s.", "Together these used 58 vCPU-minutes."]}}